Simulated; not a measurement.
{"material": "NiAl(110) on Ni₂B(101) (CuAl₂ structure)", "family": "metal films on borides", "design": {"metal": "NiAl(110)", "substrate": "Ni2B(101)"}, "interface": "NiAl(110) on Ni₂B(101) (CuAl₂ structure)", "metal_structure": "caesium chloride", "model": "A clean film on a clean face, at 0 K. It is strained to a common cell with at least six of its atoms to a layer, and never to a smaller one or a multiple of that, even where the two lattices match, so it usually meets the face at many different sites. The work of adhesion is the work to part them, or twice the metal's surface energy if that is less. The contact angle follows from it by the Young–Dupré equation.", "method": "r²SCAN+rVV10 with PAW at 450 eV, in the DFT code. The learned potential PET-MAD searched for the face's reconstruction and the film's placing, and DFT relaxed the lowest that it found, with the ceramic's lower half held and the film's outer layers rigid. There is no dipole correction. Each material's crystal and surface energy, and an insulator's band edges, were calculated once beforehand, and aren't among this design's timed runs.", "check_against_measurements": {"summary": "The work of adhesion was compared with published wetting, mostly read at second hand (Samsonov 1973, Passerone 2006 and 2007, and others). Nearly all is of liquid drops, whose works were divided by 0.78, the median ratio of the liquids' measured tensions to the calculated surface energies. On 18 pairs, changes were 1.21 J/m² off, against 1.36 for predicting none. All 18 were calculated to wet fully, though 13 were measured at over 90°, perhaps on oxidised faces. Each value is then twice the metal's surface energy, whatever the substrate. With one disputed pair, Cu on TiB₂, the method is no better than predicting no change. The height is unchecked. Those pairs are all on TiB₂, ZrB₂ and HfB₂, so the other borides are unchecked, as are films of Sb, Bi and compounds.", "properties": {"work of adhesion": {"bar": "missed, with an error in a change of 1.21 J/m² where at most 0.45 was allowed, and 55% of signs right where 80% were needed", "least_change_taken_as_resolved": "1.3 J/m²"}}}, "warnings": ["The film is perfectly ordered, and none of its elements is let gather at a face. Its contact angle is only formal."], "work_of_adhesion_J_per_m2": 4.0, "work_to_part_J_per_m2": 4.09, "work_to_part_before_sides_relax_J_per_m2": 4.6, "work_to_part_by_PET_MAD_J_per_m2": 3.46, "given_back_as_sides_relax_J_per_m2": {"film": 0.43, "ceramic": 0.08}, "contact_angle_degrees": 0, "metal_surface_energy_J_per_m2": 2.0, "ceramic_surface_energy_mean_of_both_faces_J_per_m2": 2.85, "first_layer_above_highest_ceramic_atom_angstrom": 1.72, "first_layer_to_nearest_ceramic_atom": {"Al–Ni": {"least_angstrom": 2.34, "mean_angstrom": 2.4, "film_atoms": 4, "film_atoms_near_the_least": 4, "near_means_within_angstrom": 0.35}, "Al–B": {"least_angstrom": 2.36, "mean_angstrom": 2.55, "film_atoms": 4, "film_atoms_near_the_least": 3, "near_means_within_angstrom": 0.35}, "Ni–Ni": {"least_angstrom": 2.23, "mean_angstrom": 2.36, "film_atoms": 4, "film_atoms_near_the_least": 4, "near_means_within_angstrom": 0.35}, "Ni–B": {"least_angstrom": 2.1, "mean_angstrom": 2.43, "film_atoms": 4, "film_atoms_near_the_least": 3, "near_means_within_angstrom": 0.35}}, "in_the_top_angstrom_of_a_cell_of_the_bare_face": "2 Ni and 1 B", "area_angstrom2": 47.7, "film_principal_strains": [0.0673, -0.0318], "angle_as_laid_between_film_shortest_in_plane_bond_and_face_shortest_repeat_degrees": 23.0, "k_mesh": [5, 3, 1], "crystals": ["Ni₂B is indexed in I4/mcm, with a = 4.919 Å, c = 4.199 Å, as DFT relaxed it. It started from the Crystallography Open Database's entry 1511265, which PET-MAD relaxed first.", "NiAl is indexed in Pm-3m, with a = 2.857 Å, as DFT relaxed it. It started from the Crystallography Open Database's entry 9008802, which PET-MAD relaxed first."], "structure_relaxed_by_PET_MAD": {"cell_angstrom": [[2.978, 3.915, 0.0], [-9.211, 3.915, 0.0], [0.0, 0.0, 27.142]], "elements": ["Ni", "Ni", "Ni", "B", "B", "B", "Ni", "Ni", "Ni", "Ni", "Ni", "Ni", "B", "B", "B", "Ni", "Ni", "Ni", "Ni", "Ni", "Ni", "B", "B", "B", "Ni", "Ni", "Ni", "Ni", "Ni", "Ni", "B", "B", "B", "Ni", "Ni", "Ni", "Ni", "Ni", "Ni", "B", "B", "B", "Ni", "Ni", "Ni", "Ni", "Ni", "Ni", "B", "B", "B", "Ni", "Ni", "Ni", "Al", "Al", "Al", "Al", "Ni", "Ni", "Ni", "Ni", "Al", "Al", "Al", "Al", "Ni", "Ni", "Ni", "Ni", "Al", "Al", "Al", "Al", "Ni", "Ni", "Ni", "Ni", "Al", "Al", "Al", "Al", "Ni", "Ni", "Ni", "Ni"], "positions_angstrom": [[-5.827, 3.397, 5.5], [2.299, 3.397, 5.5], [-1.764, 3.397, 5.5], [-4.889, 6.822, 5.764], [0.259, 2.906, 5.764], [-3.804, 2.906, 5.764], [-3.89, 4.948, 5.913], [-7.953, 4.948, 5.913], [0.173, 4.948, 5.913], [-1.871, 5.538, 6.981], [-5.934, 5.538, 6.981], [-0.786, 1.622, 6.981], [-5.967, 7.643, 7.244], [-0.819, 3.727, 7.244], [-4.882, 3.727, 7.244], [-6.917, 3.201, 7.56], [1.209, 3.201, 7.56], [-2.854, 3.201, 7.56], [-3.942, 5.039, 8.609], [-8.004, 5.039, 8.609], [0.121, 5.039, 8.609], [-1.905, 4.539, 8.866], [-5.968, 4.539, 8.866], [-0.82, 0.624, 8.866], [-4.941, 2.716, 9.126], [-6.026, 6.631, 9.126], [-0.878, 2.716, 9.126], [-6.996, 3.27, 10.208], [1.13, 3.298, 10.224], [-2.928, 3.278, 10.222], [-2.994, 5.364, 10.477], [-7.051, 5.368, 10.464], [-1.904, 1.467, 10.494], [-5.024, 4.852, 10.737], [0.137, 0.968, 10.742], [-0.953, 4.878, 10.746], [-5.042, 2.777, 11.818], [-6.106, 6.707, 11.778], [-0.943, 2.796, 11.808], [-4.134, 6.17, 12.08], [1.067, 2.304, 12.109], [-3.005, 2.275, 12.122], [-3.06, 4.375, 12.355], [-7.095, 4.378, 12.331], [1.038, 4.387, 12.39], [-5.086, 4.849, 13.582], [0.097, 1.047, 13.48], [-1.041, 4.962, 13.508], [-5.178, 6.995, 13.632], [0.053, 3.096, 13.699], [-4.116, 3.056, 13.635], [-3.258, 6.494, 13.882], [-7.101, 6.462, 13.888], [-2.016, 2.65, 13.892], [-6.949, 8.111, 15.632], [-3.838, 8.327, 15.382], [-9.806, 8.192, 15.722], [-9.533, 12.326, 15.332], [-5.638, 10.11, 15.684], [-5.176, 6.265, 15.632], [-8.326, 10.126, 16.114], [-10.875, 10.331, 15.608], [-6.753, 10.11, 17.764], [-3.78, 10.1, 17.58], [-9.906, 10.155, 17.76], [-12.811, 10.207, 17.521], [-5.234, 8.133, 17.568], [-11.343, 12.17, 17.548], [-8.287, 8.14, 17.714], [-8.41, 12.135, 17.68], [-6.765, 8.181, 19.621], [-3.718, 8.181, 19.621], [-9.813, 8.181, 19.621], [-9.882, 12.096, 19.621], [-5.276, 10.139, 19.621], [-5.207, 6.224, 19.621], [-8.324, 10.139, 19.621], [-11.371, 10.139, 19.621], [-6.8, 10.139, 21.642], [-3.753, 10.139, 21.642], [-9.847, 10.139, 21.642], [-12.894, 10.139, 21.642], [-5.242, 8.181, 21.642], [-11.406, 12.096, 21.642], [-8.289, 8.181, 21.642], [-8.358, 12.096, 21.642]]}, "structure_relaxed_by_DFT": {"cell_angstrom": [[2.978, 3.915, 0.0], [-9.211, 3.915, 0.0], [0.0, 0.0, 27.142]], "elements": ["Ni", "Ni", "Ni", "B", "B", "B", "Ni", "Ni", "Ni", "Ni", "Ni", "Ni", "B", "B", "B", "Ni", "Ni", "Ni", "Ni", "Ni", "Ni", "B", "B", "B", "Ni", "Ni", "Ni", "Ni", "Ni", "Ni", "B", "B", "B", "Ni", "Ni", "Ni", "Ni", "Ni", "Ni", "B", "B", "B", "Ni", "Ni", "Ni", "Ni", "Ni", "Ni", "B", "B", "B", "Ni", "Ni", "Ni", "Al", "Al", "Al", "Al", "Ni", "Ni", "Ni", "Ni", "Al", "Al", "Al", "Al", "Ni", "Ni", "Ni", "Ni", "Al", "Al", "Al", "Al", "Ni", "Ni", "Ni", "Ni", "Al", "Al", "Al", "Al", "Ni", "Ni", "Ni", "Ni"], "positions_angstrom": [[-5.827, 3.397, 5.5], [2.299, 3.397, 5.5], [-1.764, 3.397, 5.5], [-4.889, 6.822, 5.764], [0.259, 2.906, 5.764], [-3.804, 2.906, 5.764], [-3.89, 4.948, 5.913], [-7.953, 4.948, 5.913], [0.173, 4.948, 5.913], [-1.871, 5.538, 6.981], [-5.934, 5.538, 6.981], [-0.786, 1.622, 6.981], [-5.967, 7.643, 7.244], [-0.819, 3.727, 7.244], [-4.882, 3.727, 7.244], [-6.917, 3.201, 7.56], [1.209, 3.201, 7.56], [-2.854, 3.201, 7.56], [-3.942, 5.039, 8.609], [-8.004, 5.039, 8.609], [0.121, 5.039, 8.609], [-1.905, 4.539, 8.866], [-5.968, 4.539, 8.866], [-0.82, 0.624, 8.866], [-4.941, 2.716, 9.126], [-6.026, 6.631, 9.126], [-0.878, 2.716, 9.126], [-6.998, 3.272, 10.194], [1.124, 3.289, 10.204], [-2.934, 3.276, 10.206], [-2.996, 5.359, 10.461], [-7.059, 5.372, 10.463], [-1.903, 1.459, 10.469], [-5.027, 4.85, 10.725], [0.131, 0.962, 10.732], [-0.953, 4.868, 10.737], [-5.036, 2.777, 11.785], [-6.092, 6.707, 11.751], [-0.944, 2.794, 11.785], [-4.109, 6.169, 12.04], [1.084, 2.295, 12.059], [-2.988, 2.276, 12.068], [-3.051, 4.366, 12.331], [-7.096, 4.367, 12.313], [1.04, 4.379, 12.353], [-5.085, 4.858, 13.522], [0.099, 1.037, 13.439], [-1.031, 4.962, 13.469], [-5.169, 6.989, 13.6], [0.068, 3.08, 13.647], [-4.112, 3.053, 13.585], [-3.237, 6.477, 13.846], [-7.098, 6.454, 13.845], [-2.01, 2.634, 13.858], [-6.949, 8.092, 15.573], [-3.85, 8.323, 15.3], [-9.805, 8.173, 15.663], [-9.517, 12.323, 15.256], [-5.644, 10.084, 15.627], [-5.17, 6.25, 15.579], [-8.325, 10.107, 16.059], [-10.848, 10.336, 15.555], [-6.751, 10.103, 17.694], [-3.782, 10.088, 17.5], [-9.905, 10.151, 17.694], [-12.787, 10.22, 17.432], [-5.236, 8.12, 17.496], [-11.315, 12.182, 17.469], [-8.288, 8.136, 17.64], [-8.412, 12.132, 17.6], [-6.763, 8.184, 19.534], [-3.716, 8.184, 19.534], [-9.81, 8.184, 19.534], [-9.88, 12.099, 19.534], [-5.274, 10.141, 19.534], [-5.205, 6.226, 19.534], [-8.321, 10.141, 19.534], [-11.368, 10.141, 19.534], [-6.798, 10.141, 21.555], [-3.75, 10.141, 21.555], [-9.845, 10.141, 21.555], [-12.892, 10.141, 21.555], [-5.24, 8.184, 21.555], [-11.403, 12.099, 21.555], [-8.287, 8.184, 21.555], [-8.356, 12.099, 21.555]]}, "work_of_adhesion_is_capped": "The calculated work to part is larger than the metal's own work of cohesion, so the work of adhesion is the latter. The work to part is the interface's, and a margin of under about 0.1 J/m² doesn't settle which would break first.", "run_times": ["search of a film's placings with PET-MAD (86 atoms): 82 s on 16 vCPUs (AMD EPYC).", "r²SCAN+rVV10 relaxation of a slab, 5 runs (32 to 86 atoms): 29 to 115 s each on 16 vCPUs (AMD EPYC)."]}